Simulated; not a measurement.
{"formula": "TiNiZn", "space_group": "P-62m", "property": "electric field gradients and quadrupole couplings", "method": {"name": "r²SCAN", "program": "our DFT code", "known_error": "In our tests on 74 crystals, 83 quadrupole couplings of various elements lay typically 10% from the measured ones, and within 25% four times in five, though small ones can be far off."}, "notes": ["The gradients are for atoms at rest. Vzz is the tensor's principal value of largest size. A coupling is the size of eQVzz/h, for the isotope's tabulated quadrupole moment Q (Stone, IAEA, INDC(NDS)-0833, 2021). A site's number counts its element's sites in the structure's order."], "caution": "Some of these results are doubtful; see the notes after them.", "values": {"sites": {"Ti": {"Vzz_1e21_V_per_m2": -0.96, "asymmetry": 0.98, "isotope": "49Ti", "quadrupole_coupling_size_MHz": 5.75, "highest_NQR_line_MHz": 1.1}, "Ni1": {"Vzz_1e21_V_per_m2": 3.71, "asymmetry": 0.0, "isotope": "61Ni", "quadrupole_coupling_size_MHz": 14.5, "highest_NQR_line_MHz": 7.27}, "Ni2": {"Vzz_1e21_V_per_m2": 5.34, "asymmetry": 0.0, "isotope": "61Ni", "quadrupole_coupling_size_MHz": 20.9, "highest_NQR_line_MHz": 10.5}, "Zn": {"Vzz_1e21_V_per_m2": 3.06, "asymmetry": 0.2, "Vzz_axis": "along c", "isotope": "67Zn", "quadrupole_coupling_size_MHz": 9.02, "highest_NQR_line_MHz": 2.69}}}, "structure": {"cell": {"a": 6.89, "c": 2.924}, "sites": [["Ti", "3f", 0.3881, 0, 0], ["Ni", "1a", 0, 0, 0], ["Ni", "2d", "1/3", "2/3", 0.5], ["Zn", "3g", 0.7188, 0, 0.5]], "relaxed_in": "r²SCAN", "starting_structure": "a calculated one from the Open Quantum Materials Database"}, "ground_state": {"method": "r²SCAN", "program": "our DFT code", "energy_above_hull_meV_per_atom": 44, "magnetic_order": "none"}, "notes_on_the_results": {"notes": ["The gradient at Ni1 and Ni2 is less sure than the known error says. In our repeats of gradients over 0.3 × 10²¹ V/m² that passed our other checks, our DFT code's and VASP's sizes differed by over a quarter at 17 of 48 sites of Ni and 12 of 44 of Ir, against 4% of all others.", "At Ti, Ni1 and Ni2, a coarser mesh of k-points may change the gradient by up to a quarter, or by 0.04 × 10²¹ V/m² where it is small.", "Where the asymmetry is near 1, Vzz's sign and axis say little.", "The remaining notes are on the crystal's structure and ground state.", "The crystal lies 44 meV per atom above another structure of this formula, one from Alexandria in space group Cmcm."]}, "run_times": {"this_property": ["Our DFT code, r²SCAN single point with electric field gradients (9 atoms, 4,032 k-points): 30 s on 16 vCPUs (Intel Xeon).", "Our DFT code, r²SCAN single point with electric field gradients (9 atoms, 1,782 k-points): 91 s on 4 vCPUs (Intel Xeon).", "Together these used 14 vCPU-minutes."]}}